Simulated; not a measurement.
{"formula": "TiCoNiCu", "space_group": "F-43m", "property": "relaxed structure and formation energy", "method": {"name": "r²SCAN", "program": "dft", "known_error": "On magnetic metals in our tests, it missed measured formation enthalpies by 0.08 eV per atom and volumes by 2% on average. Its competing phases and elements may have used any of our builds. Put on one zero, their energies agreed within 0.13 meV per atom in nine of ten, but about one magnetic run in fifty ended in another state."}, "notes": ["A learned potential took the relaxation's first steps, and DFT finished it. No distortion of lower symmetry was looked for, except any that an order of spins or orbitals brings, so the crystal may be unstable against one.", "The hull is built from a list of measured and predicted phases of these elements, in the same method. Most of those were relaxed by a learned potential and then loosely by DFT, which in a few left the potential's cell as it was.", "In our tests the cohesive energies of 22 transition metals missed by 0.4 eV per atom on average, and a compound carries its elements' errors in proportion.", "The states at the Fermi level are averaged over about 0.1 eV.", "Our list of phases has no other structure of this formula, so none was compared.", "r²SCAN puts the magnetic metals Cr, Fe and Co too low in energy beside many of their compounds, so one that has been made can seem unstable, most of all where that element is among its competing phases. In our tests, the formation energies of CoSb, Co₂P, Zr₂Co, HfCo₂, FeGe, FeSi and Cr₃Si lay about 0.1 to 0.2 eV per atom above measured ones, but those of Pt's alloys with Cr or Fe (CrPt₃, FePt, FePt₃ and Fe₃Pt) lay about as far below.", "r²SCAN can give a metal moments that are too large, or that the real one lacks, and can choose the wrong order."], "caution": "Some of these results are doubtful; see the notes after them.", "structure": {"cell": {"a": 5.759}, "sites": [["Ti", "4a", 0, 0, 0], ["Co", "4c", 0.25, 0.25, 0.25], ["Ni", "4d", 0.75, 0.75, 0.75], ["Cu", "4b", 0.5, 0.5, 0.5]], "relaxed_in": "r²SCAN", "before_relaxation": {"source": "a calculated one from the Alexandria database", "space_group": "F-43m", "cell": {"a": 5.779}, "sites": [["Ti", "4a", 0, 0, 0], ["Co", "4c", 0.25, 0.25, 0.25], ["Ni", "4d", 0.75, 0.75, 0.75], ["Cu", "4b", 0.5, 0.5, 0.5]]}}, "values": {"formation_energy_eV_per_atom": -0.208, "energy_above_hull_meV_per_atom": 83, "cohesive_energy_eV_per_atom": 4.7, "band_gap_eV": 0.0, "states_at_fermi_level_per_eV_per_atom": 0.34, "unenhanced_sommerfeld_coefficient_mJ_per_K2_per_mol_of_atoms": 0.81, "density_g_per_cm3": 7.97, "volume_Å3_per_atom": 11.93, "magnetic_order": "antiferromagnetic", "kind_of_order_is_decided_in_this_method": true, "net_moment_μB_per_formula_unit": 0.0, "dimensions_of_bonding": 3, "is_polar": false, "nearest_neighbours_Å": {"Co–Cu": 2.49, "Ti–Co": 2.49, "Ti–Ni": 2.49}, "neighbours": {"Ti": "4 Co at 2.49 Å, 4 Ni at 2.49 Å and 6 Cu at 2.88 Å", "Co": "4 Cu at 2.49 Å, 4 Ti at 2.49 Å and 6 Ni at 2.88 Å", "Ni": "4 Ti at 2.49 Å, 4 Cu at 2.49 Å and 6 Co at 2.88 Å", "Cu": "4 Co at 2.49 Å, 4 Ni at 2.49 Å and 6 Ti at 2.88 Å"}, "lowest_mixture_of_other_formulas": [{"formula": "TiCo", "space_group": "Pm-3m", "share_of_atoms": 0.333, "formation_energy_eV_per_atom": -0.408, "structure_is_from": "the Materials Project"}, {"formula": "TiNi3", "space_group": "P6_3/mmc", "share_of_atoms": 0.333, "formation_energy_eV_per_atom": -0.465, "structure_is_from": "the Materials Project"}, {"formula": "Cu", "share_of_atoms": 0.25}, {"formula": "Co", "share_of_atoms": 0.083}], "energy_above_that_mixture_meV_per_atom": 83}, "notes_on_the_results": {"notes": ["The formation energy is relative to ω-Ti (lower in r²SCAN than its usual form), ferromagnetic fcc Co (lower in r²SCAN than its usual form), ferromagnetic fcc Ni and fcc Cu.", "In its magnetic order, a distortion strains the crystal by up to 3.0%, which is averaged out in the structure that is given."]}, "run_times": {"relaxation_and_ground_state": ["The learned potential PET-OMat, first guess at the structure, which DFT may not use (4 atoms): 6 s on 4 vCPUs (AMD EPYC).", "r²SCAN single point, 2 runs (4 atoms, spin-polarised): 14 s (6×6×6 k-mesh) and 46 s (1,024 k-points, light settings) on 4 vCPUs (Intel Xeon).", "r²SCAN relaxation (4 atoms, 9×9×9 k-mesh, spin-polarised, 5 steps): 12 s on 4 vCPUs (Intel Xeon).", "r²SCAN relaxation, 2 runs (spin-polarised, 5 steps): 18 s (8 atoms, 392 k-points) and 21 s (4 atoms, 16×16×16 k-mesh) on 16 vCPUs (Intel Xeon).", "r²SCAN single point, 7 runs: from 6 s (4 atoms, 1,024 k-points, light settings) to 61 s (8 atoms, 864 k-points, spin-polarised) on 4 vCPUs (Intel Xeon), summing to 3.3 min.", "r²SCAN single point with band energies (8 atoms, 864 k-points, bands at 205 k-points, spin-polarised): 23 s on 16 vCPUs (Intel Xeon).", "Together these used 35 vCPU-minutes."]}}